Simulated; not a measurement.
{"formula": "CrCl2", "space_group": "Pnnm", "property": "altermagnetism and spin splitting", "method": {"name": "r²SCAN+U (U = 1 eV on Cr)", "program": "dft", "known_error": "Its classing of a given order agreed with a second analysis for all 137 antiferromagnets in our tests, so it is as sure as the calculated order and structure."}, "notes": ["These values belong to the calculated collinear order, which may well not be the real one, and another order would have others.", "The remaining notes are on the crystal's structure and ground state.", "In our tests on five chlorides and bromides, the gap in r²SCAN with a U was up to 1.5 eV too narrow.", "r²SCAN+U can choose the wrong magnetic order, or give one to a crystal that really has none."], "caution": "The crystal's structure or ground state is in some doubt; see the notes after the results.", "structure": {"cell": {"a": 6.046, "b": 6.71, "c": 3.472}, "sites": [["Cr", "2a", 0, 0, 0], ["Cl", "4g", 0.2765, 0.3607, 0]], "relaxed_in": "r²SCAN+U (U = 1 eV on Cr)", "starting_structure": "a measured one from the Crystallography Open Database"}, "values": {"is_altermagnet": false, "largest_spin_moment_within_a_sphere_μB": 3.44, "best_other_order_less_best_altermagnet_meV_per_magnetic_atom": -8.6}, "measured": ["Measured: ordered moment 3.86 μB (distorted rutile, for Cr).", "Measured: ordered moment 3.68 μB (for Cr, 4.2 K)."], "ground_state": {"method": "r²SCAN+U", "program": "dft", "energy_above_hull_meV_per_atom": 0, "magnetic_order": "antiferromagnetic"}, "notes_on_the_results": {"notes": ["In the calculated order, spins are opposed in all of the Cr–Cr pairs at 3.47 Å and in half at 4.84 Å. The real crystal's pattern can be another.", "It isn't an altermagnet, since a translation takes one spin's atoms to the other's, which makes the two spins' bands the same at every k-point. Of the orders that were searched, the best altermagnet lies 8.6 meV per Cr higher. That compares the best order of each sort on the structure and k-points of the search's rougher runs, and so leaves out what each gains by relaxing.", "The remaining notes are on the crystal's structure and ground state.", "The lowest calculated mixture of competing phases rests on the fitted energy of Cr, with which that metal's compounds are usually off by 0.1 eV for each of its atoms, and seldom by over 0.3. Alloys and other metal-rich compounds of Cr are left out in r²SCAN+U, and one of them might lower the mixture.", "In its magnetic order, a distortion strains the crystal by up to 0.6%, which is averaged out in the structure that is given."]}}